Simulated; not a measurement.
{"film": "amorphous InGaZnO₄ of low density (4.75 g/cm³)", "defect": "one added H", "method": "Plane-wave PAW DFT in VASP 6.6.1, with the potentials In_d, Ga_d_GW, Zn, O and H, at 450 eV, in a periodic amorphous cell of about 72 metal atoms, made self-consistent at the one k-point (¼, ¼, ¼). Each run begins with a rough one in PBEsol, which in a charged cell gives a BRMIX warning, as it starts from neutral atoms. Every run is a single point at a structure that r²SCAN relaxed in our DFT code, in a cell that a learned potential had quenched. A defect's structure is a minimum from a search about one site. It needn't be the lowest there, nor its charge the stable one. The cell has one defect for about 100 O, and a uniform background cancels any charge. Its O are matched to the perfect film's by the least movement, which also names any vacant site, and a distance from the defect is from the nearest of that site and its H. r²SCAN and LAK are meta-GGAs, and HSE06 is a screened hybrid. A quadrupole coupling, as NMR sees it, is C_Q = eQV_zz/h, where V_zz is the largest principal value in size of the electric field gradient at the nucleus, with the atoms at rest and no spin. η is that tensor's asymmetry, from 0 to 1, and near 1 the sign of C_Q means little. Q is 2.85783 for ²H, −25.58 for ¹⁷O, 772 for ¹¹⁵In, 107 for ⁷¹Ga and 122 for ⁶⁷Zn, in mb (Pyykkö, Mol. Phys. 116, 1328, 2018), the last good to 8%. The cores are frozen, so their polarisation is left out. The atoms described are any H, any hydroxyl's O, the nearest metal to any H on metal and, where electrons are trapped, the nearby metal or pair of metals whose spheres gain most s electrons in r²SCAN. Beside an H, those must also match the metals that hold the electrons in our DFT code. If that leaves no O or no metal, the most changed one is added, which is that within 4 Å whose 1s level the defect moves most, up or down. In, Ga and Zn count as bonded to O within 2.65, 2.35 and 2.5 Å, and to H within 2.45, 2.2 and 2.25, and H to O within 1.3.", "film's_making": "The film is modelled by 8 cubic, periodic and stoichiometric cells of 168 atoms, with no surface and no hydrogen of their own. A learned potential cooled each from a melt, at 10 K/ps from 1,900 to 700 K, in a swollen box that it then released, which left it less dense, with wider voids. r²SCAN relaxed the cells to zero pressure, though a cube keeps a shear stress of about 1 GPa, and aged them: it put a vacancy (neutral, and +2) or a proton at each O, or a hydride beside each metal atom, relaxed, undid that and relaxed again, and kept any form that was over 0.04 eV lower with no O–O or metal–metal bond. A wider search can still find lower ones. A sputtered or ALD film isn't made so, and its structure may differ.", "known_errors": "Against PySCF's r²SCAN with all electrons in 11 small molecules, the gradients at In, Ga and Zn were on average 10 to 12% too small with the usual potentials, and 2 to 4% with semicore ones, which free the next s and p shells. With either they were about 4% too small at O, and 3% too large at H. In four cells of amorphous InGaZnO₄, semicore potentials raised In's by 10%, Ga's by 9% and Zn's by 4%. No value here is corrected for that. In five defects' cells with the usual potentials, a cutoff of 600 eV or four k-points moved an element's in r²SCAN by under 1% on average. No larger cell was tried, and no second code has repeated a film.", "lab_check": "Against seven measured couplings of Zn, Ga and O in crystalline oxides and hydroxides, r²SCAN's median miss was 20%, which misses our bar of 15%, LAK's 20% and HSE06's 18%. r²SCAN's were 20 to 26% too small at three Ga, 43% at the one Zn, and up to 17% too large at three O. With semicore potentials, which we tried afterwards, its median miss was 18%. We found none at In or H, or in a film.", "series": "Quadrupole couplings: added H atoms in amorphous InGaZnO₄ of low density (4.75 g/cm³)", "cell": {"name": "cell 5, site 116", "atoms_with_no_defect": "In24 Ga24 Zn24 O96", "side_Å": 13.77, "film's_density_g/cm³": 4.75}, "charge": "−1", "hydrogen_is": "H on metal", "atoms_within_4_Å_of_the_defect_or_described_below,_by_their_numbers_in_this_cell,_xyz_in_Å": "H 168: 0.00 0.00 0.00; Ga 35: 1.33 -0.72 0.26; O 127: -1.72 1.46 -0.81; O 98: -1.35 -1.88 1.27; O 90: 2.75 0.46 -0.10; O 154: 1.94 -1.92 -1.01; O 102: 1.49 -1.62 1.92; In 16: -2.18 -1.94 -0.71; O 116: -1.54 -1.09 -2.42; Ga 37: -0.55 2.92 -1.11; O 134: 1.12 2.98 -0.32; O 129: -2.46 0.98 2.14; Ga 33: -2.69 -0.80 1.96; Ga 41: 0.01 -2.68 2.24; In 4: -1.88 0.93 -2.85; O 107: 1.43 -0.55 -3.37; In 1: 2.70 2.12 -1.46; In 13: -2.91 2.44 0.58; Ga 42: 3.11 -0.96 -2.11; O 92: -0.50 2.53 -2.92; O 153: -3.71 -1.10 0.45", "about_this_form": ["This form came from a search for H on metal, which usually isn't the lowest at this charge: in r²SCAN a hydroxyl beside a metal–metal bond is often lower."], "nuclei": [{"nucleus": "²H of atom 168", "is": "an H on metal", "neighbours_(and_how_many_O_each_metal_has)": "Ga at 1.53 Å (3 O); nearest O at 2.40 and 2.64 Å", "C_Q_MHz": {"r²SCAN": 0.077, "LAK": 0.081, "HSE06": 0.077}, "η": {"r²SCAN": 0.04, "LAK": 0.04, "HSE06": 0.04}}, {"nucleus": "¹⁷O of atom 154", "is": "the most changed O within 4 Å", "neighbours_(and_how_many_O_each_metal_has)": "Ga at 1.85 Å (3 O), Ga at 1.87 Å (5 O), Zn at 1.90 Å (4 O)", "from_the_defect_Å": 2.91, "in_the_perfect_film": "Ga at 1.84 Å (4 O), Ga at 1.88 Å (5 O), Zn at 1.95 Å (4 O)", "moved_from_there_Å": 0.08, "in_the_perfect_film_in_r²SCAN": {"C_Q_MHz": 5.07, "η": 0.42}, "C_Q_MHz": {"r²SCAN": 6.14, "LAK": 5.77, "HSE06": 6.36}, "η": {"r²SCAN": 0.22, "LAK": 0.22, "HSE06": 0.22}}, {"nucleus": "⁷¹Ga of atom 35", "is": "the nearest metal to an H on metal", "neighbours": "O at 1.85, 1.88 and 1.90 Å; H at 1.53 Å; nearest metal Ga at 2.97 Å", "from_the_defect_Å": 1.53, "in_the_perfect_film": "O at 1.84, 1.87, 1.91 and 1.92 Å; nearest metal Ga at 2.84 Å", "moved_from_there_Å": 1.68, "in_the_perfect_film_in_r²SCAN": {"C_Q_MHz": 24.7, "η": 0.82}, "C_Q_MHz": {"r²SCAN": -31.5, "LAK": -31.2, "HSE06": -32.3}, "η": {"r²SCAN": 0.28, "LAK": 0.27, "HSE06": 0.28}}], "other_atoms_within_4_Å": {"columns": "the atom (and its neighbours), its distance from the defect in Å, C_Q in MHz in the perfect film in r²SCAN, the same here in r²SCAN, LAK and HSE06, and η here in r²SCAN", "rows": ["O 127 (In2Ga) 2.40 3.16 3.47 3.22 3.68 0.38", "O 98 (InGa2) 2.64 5.31 5.38 4.96 5.60 0.28", "O 90 (In2Ga) 2.79 5.18 4.83 4.50 5.01 0.12", "O 102 (InGa2) 2.92 5.39 6.48 5.98 6.70 0.05", "In 16 (5 O) 3.00 -211 227 225 237 0.81", "O 116 (In3) 3.07 5.06 5.08 4.66 5.38 0.42", "Ga 37 (4 O) 3.17 22.7 23.6 23.4 24.4 0.48", "O 134 (InGa2) 3.20 5.08 5.01 4.63 5.21 0.83", "O 129 (InGaZn) 3.41 3.91 -3.77 -3.50 -3.93 0.99", "Ga 33 (4 O) 3.43 -12.8 -15.8 -15.8 -16.4 0.73", "Ga 41 (4 O) 3.49 -5.2 8.2 8.2 8.5 0.42", "In 4 (5 O) 3.54 115 121 116 128 0.24", "O 107 (In2Ga2) 3.70 2.41 -2.19 -2.15 2.20 0.99", "In 1 (5 O) 3.73 328 243 239 257 0.79", "In 13 (5 O) 3.85 -210 -244 -242 -257 0.75", "Ga 42 (5 O) 3.88 -12.3 -18.5 -18.7 -19.3 0.46", "O 92 (In2Ga) 3.90 -3.91 -3.93 -3.70 -4.03 0.58", "O 153 (In2Ga) 3.90 3.28 3.38 3.03 3.61 0.50"]}, "run_times": ["r²SCAN ground state, with core levels and field gradients, in VASP, 2 runs (168 to 169 atoms): 758 to 999 s each on 16 vCPUs (Intel Xeon).", "LAK ground state, with core levels and field gradients, in VASP (169 atoms): 763 s on 16 vCPUs (Intel Xeon).", "HSE06 ground state, with core levels and field gradients, in VASP (169 atoms): 3,494 s on 16 vCPUs (AMD EPYC)."]}